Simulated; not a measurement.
{"formula": "La2MgPd3Al4", "space_group": "P-4m2", "property": "optical response and colour of a metal", "method": {"name": "r²SCAN", "program": "dft", "known_error": "In our tests on 21 metals, its reflectance near 633 nm missed the measured one by 4 percentage points in the median, but by 19 to 28 in copper, TiN and AuAl₂, and in an earlier test by 38 in VN."}, "notes": ["The spectrum is that of independent particles, without local fields or spin–orbit coupling. The free electrons' damping isn't calculated, but taken as 0.1 eV. The transitions between bands are smeared by 0.1 eV, and their lifetimes, which would smooth peaks and dips, are left out.", "A reflectance is a flat surface's at normal incidence, and the colour is that of its mirror reflection in daylight. They and ε are means over polarisations. The film is free-standing and has that mean ε, and the sunlight is AM1.5G. The sphere is far smaller than the wavelength, and a value for a range is a mean over photon energy.", "r²SCAN misplaces the f levels of La, so the transitions from or to them are unreliable.", "The lowest plasmon is taken as the first energy at which ε₁ rises through zero with an ε₂ under 2, or under 5 if that zero is sharp. The strongest peak of energy loss can lie far higher. Over 8 eV ε₁ often grazes zero, so the plasmon can be many eV wide, and another zero could have counted. Its energy hasn't been tested against measurement."], "values": {"unscreened_plasma_energy_of_free_electrons_eV": 4.02, "least_unscreened_plasma_energy_over_polarisations_eV": 2.48, "polarisation_of_plasmon_and_onset": "across c", "lowest_plasmon_eV": 12.89, "interband_onset_eV": null, "reflectance_percent": {"450 nm": 52, "550 nm": 56, "633 nm": 57, "650 nm": 59}, "permittivity_at_633_nm": {"ε1": -5.5, "ε2": 13}, "interband_ε2": {"0.5 eV": 82, "0.75 eV": 50, "1 eV": 30, "1.25 eV": 23, "1.5 eV": 17, "2 eV": 12, "3 eV": 6.6, "5 eV": 7.9}, "plasmonic_quality_−ε1/ε2_at_633_nm": 0.44, "colour_CIELAB": {"L*": 79, "a*": -1, "b*": 4, "C*": 4}, "sunlight_absorbed_by_an_opaque_piece_percent": 36, "daylight_through_a_10_nm_film_percent": 34, "width_of_hyperbolic_range_eV": 0.0, "absorption_of_a_small_sphere_in_water_um2_per_um3": {"400 to 700 nm": 27, "700 to 1350 nm": 5.7}, "mean_interband_ε2_from_800_to_2500_nm": 37}, "structure": {"cell": {"a": 4.331, "c": 10.987}, "sites": [["La", "2g", 0, 0.5, 0.2613], ["Mg", "1a", 0, 0, 0], ["Pd", "1b", 0.5, 0.5, 0], ["Pd", "2g", 0, 0.5, 0.6238], ["Al", "1c", 0.5, 0.5, 0.5], ["Al", "1d", 0, 0, 0.5], ["Al", "2g", 0, 0.5, 0.8531]], "relaxed_in": "r²SCAN", "starting_structure": "a calculated one from the Alexandria database"}, "ground_state": {"method": "r²SCAN", "program": "dft", "energy_above_hull_meV_per_atom": 72, "magnetic_order": "none"}, "notes_on_the_results": {"notes": ["The free electrons' plasma energy is 4.02 eV (4.6 across c and 2.5 along c). The plasmon is given for light polarised across c, where the crystal conducts best. That polarisation's ε₁ first rises through zero at 3.27 eV, but with an ε₂ of 6.5 that is too damped to count as a plasmon. The lowest zero that is sharp, or has little loss, is the plasmon at 12.89 eV.", "For light polarised across c, the ε₂ of the transitions between bands is already over 1 at 0.3 eV, the lowest energy that is looked at, so no onset is given. A clear window, in which it stays under 1 just above the plasmon, is looked for only where the plasmon lies under 5 eV.", "At 633 nm, depending on the polarisation, it reflects 56% across c and 61% along c, a contrast of 5 points.", "Between 0.5 and 5 eV, a small sphere of it in water absorbs with its most prominent peak at 2.95 eV, where its cross-section for each volume is 46 μm² per μm³ and ε is −2.6 + 6.2i for the polarisation that absorbs most. By 5 eV that cross-section has risen further, to 60. The sphere's plasmon needs ε₁ near −3.5 and a small ε₂.", "From 4.55 eV to 4.94 eV, ε₁ is negative for one polarisation and positive for another, and that is the widest of several such stretches. But to count as hyperbolic it has to be larger in size than ε₂ in both, and no such range is 0.05 eV wide. Within that stretch it comes nearest at 4.80 eV, where ε is 0.61 + 7.1i across c and −1.3 + 7.7i along c."]}, "run_times": {"this_property": ["r²SCAN single point with independent-particle optics (10 atoms, 294 k-points, 147-point k-mesh for the optics, 152 bands, k·p interpolation between the k-points): 53 s on 4 vCPUs (AMD EPYC)."]}}